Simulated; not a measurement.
{"formula": "Ca6ScS8", "space_group": "Fm-3m", "property": "orbital make-up of the electronic states", "method": {"name": "r²SCAN, with Löwdin's projections of the states", "program": "our DFT code", "known_error": "In our tests on 61 crystals, our DFT code and VASP agreed within 0.05 eV on a centre and 1 point on a share nine times in ten, but another choice of orbitals often changes a share by 10 to 60% of itself, and typically moves a centre by 0.1 eV, or by 0.3 for an early metal's d and 0.7 for a metal's p."}, "notes": ["Our DFT code projects the states on free atoms' orbitals, made orthogonal by Löwdin's method, and our own script averages over energy, so counts and shares are approximate.", "A shell's centre is the mean energy of the middle 80% of its filled states, over all its element's atoms, and its marks are the means around their 10% and 90% points. Its count includes its share of the bonds, so a formally empty shell has one too.", "Energies are from the Fermi level, and states are counted down to −17 eV. A shell may have gaps between its marks, so its centre is a mean and needn't be a level. Weight in a distant band can pull a mark far out, and the centre too.", "Densities of states are of both spins, and are converged to about 5%, except beside narrow peaks and in dips. Those at the Fermi level are averaged over about 0.1 eV, so beside a steep edge they take in its tail.", "The rest of the states lies in shells that aren't named, such as most elements' outer s, or in no orbital, as between the atoms. Most metals' empty p shells aren't projected on, so their neighbours' counts and shares take in part of that weight.", "The empty d shell of Ca is projected on for the shares, and not for the counts.", "The d shells of Ca and Sc are wide enough to take in part of the neighbours' states, so their weight in the filled states and at the Fermi level can be too high."], "structure": {"cell": {"a": 11.292}, "sites": [["Ca", "24d", 0, 0.25, 0.25], ["Sc", "4a", 0, 0, 0], ["S", "8c", 0.25, 0.25, 0.25], ["S", "24e", 0.2314, 0, 0]], "relaxed_in": "r²SCAN", "starting_structure": "a calculated one from the Alexandria database"}, "values": {"filled_shells": {"Sc 3d": {"electrons_per_atom": 1.6, "centre_eV": null, "lower_mark_eV": null, "upper_mark_eV": -0.9}, "S 3p": {"electrons_per_atom": 5.2, "centre_eV": -1.31, "lower_mark_eV": -2.4, "upper_mark_eV": -0.4}}, "states_at_the_fermi_level_per_eV_per_atom": 0.52, "mean_states_per_eV_per_atom_in_ranges_from_the_fermi_level": {"−1.5 to 0 eV": 1.31, "−0.3 to 0 eV": 0.64, "0 to 0.3 eV": 0.23, "0 to 1.5 eV": 0.045}, "shares_at_the_fermi_level_percent": {"S 3p": 93, "Ca 3d": 5, "the rest": 2}, "states_at_the_fermi_level_per_eV_per_atom_of_its_element": {"Ca 3d": 0.06, "Sc 3d": 0.026, "S 3p": 0.91}}, "ground_state": {"method": "r²SCAN", "program": "our DFT code", "energy_above_hull_meV_per_atom": 91, "magnetic_order": "none"}, "notes_on_the_results": {"notes": ["Part of Sc 3d lies far down, among the s bands, which pull its lower mark down to −8.2 eV, and can pull its centre too, which comes out at −1.82 eV, so neither is given as a value.", "Within 1.5 eV of the Fermi level the density of states, per eV and atom and averaged over about 0.1 eV, is highest (2.65) at −1.00 eV. It stays above half of that from −1.28 to −0.78 eV. Within 1.5 eV of the Fermi level it is lowest (0.000) at the upper end of that range.", "The remaining notes are on the crystal's structure and ground state.", "The ground state's Fermi level lies about 0.2 eV below a gap of about 2.8 eV, with 1 hole between them for every 15 atoms."]}, "run_times": {"this_property": ["Our DFT code, r²SCAN single point with density of states, 2 runs (15 atoms, 6×6×6 k-mesh, 10×10×10 k-mesh for the density of states): 7 to 8 s each on 16 vCPUs (AMD EPYC).", "Of these, the runs added for the analysis of the shells (methods run: r²SCAN) used 1.9 vCPU-minutes.", "Of these, the runs added for the analysis of the Fermi level (methods run: r²SCAN) used 2.1 vCPU-minutes.", "A calculation may also rest on runs that weren't added for it."]}}